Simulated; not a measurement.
{"formula": "Ti8C4N", "space_group": "R-3m", "property": "Bader charges", "method": {"name": "r²SCAN, with Bader's analysis of the density", "program": "our DFT code", "known_error": "In our tests on over 100 crystals, our DFT code's and VASP's mean charges of an element differed by 0.01 e in the median, and by about 0.3 e at most, in perchlorates, where our DFT code's match a calculation with all the electrons."}, "notes": ["Sites are numbered by element in the order of the structure's list, and are given only where an element's atoms differ by 0.05 e or more.", "A Bader charge is not an oxidation state: in a salt it's usually smaller, and in an alloy it also counts how the atoms share the space.", "Our own script averages the atoms' charges, and gives any maximum of the density on a bond between two like atoms of a non-metal or metalloid to those atoms.", "Electrons between the atoms, as in an electride, count as an atom's unless the density has a maximum there."], "values": {"mean_charges_e": {"Ti": 1.29, "C": -2.11, "N": -1.9}, "charges_of_unlike_sites_e": {"Ti1": 1.05, "Ti2": 1.37, "C1": -2.17, "C2": -2.08}, "mean_basin_volumes_Å3": {"Ti": 11.6, "C": 13.3, "N": 12.3}}, "structure": {"cell": {"a": 6.104, "c": 14.693}, "sites": [["Ti", "6c", 0, 0, 0.2553], ["Ti", "18h", 0.1616, 0.8384, 0.5872], ["C", "3a", 0, 0, 0], ["C", "9e", 0.5, 0, 0], ["N", "3b", 0, 0, 0.5]], "relaxed_in": "r²SCAN", "starting_structure": "a calculated one, made by putting other elements into a structure from the Materials Project or the Crystallography Open Database and relaxing it with the learned potential PET-OMat"}, "ground_state": {"method": "r²SCAN", "program": "our DFT code", "energy_above_hull_meV_per_atom": 15, "magnetic_order": "none"}, "run_times": {"this_property": ["Our DFT code, r²SCAN single point with Bader charges (13 atoms, 8×8×8 k-mesh): 32 s on 4 vCPUs (AMD EPYC)."]}}